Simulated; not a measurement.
{"formula": "Sr7In3N2", "space_group": "Cmmm", "property": "magnetic ground state among collinear orders", "method": {"name": "r²SCAN", "program": "dft", "known_error": "On metals with no moment on V to Ni or in an f shell in our tests, it told rightly whether a magnet has a net moment or is an antiferromagnet in 4 of 7, gave moments to 7 of 18 that have no magnetic order, and made weak magnets' moments several times too large. Its competing phases and elements may have used any of our builds. Put on one zero, their energies agreed within 0.13 meV per atom in nine of ten, but about one magnetic run in fifty ended in another state."}, "notes": ["The moments are spins alone, and a site's is that within a sphere whose radius is about 0.4 of its atom's shortest bond.", "A label such as In1 counts that element's sites, in the structure's order."], "caution": "Some of these results are doubtful; see the notes after them.", "structure": {"cell": {"a": 5.222, "b": 26.263, "c": 5.244}, "sites": [["Sr", "2a", 0, 0, 0], ["Sr", "4i", 0, 0.1978, 0], ["Sr", "4i", 0, 0.398, 0], ["Sr", "4j", 0, 0.1005, 0.5], ["In", "2c", 0.5, 0, 0.5], ["In", "4j", 0, 0.2879, 0.5], ["N", "4i", 0, 0.1035, 0]], "relaxed_in": "r²SCAN", "starting_structure": "a calculated one, made by putting other elements into a structure from the Materials Project or the Crystallography Open Database and relaxing it with the learned potential PET-OMat"}, "values": {"magnetic_order": "antiferromagnetic", "kind_of_order_is_decided_in_this_method": true, "net_moment_μB_per_formula_unit": 0.0, "site_moments_μB": {"In1": [0.22, -0.22], "In2": [0.07, -0.07]}, "list_of_orders": [{"order": "spins opposed in none of the In1–In1 pairs at 5.22 Å, none at 5.28 Å and all at 13.27 Å (0.4 μB on In)", "energy_meV_per_magnetic_atom": -12.1}, {"order": "the ground state's order (spins opposed in none of the In1–In1 pairs at 5.22 Å, all at 5.28 Å and none at 13.27 Å)", "energy_meV_per_magnetic_atom": -5.9}, {"order": "parallel spins (0.4 μB on In)", "energy_meV_per_magnetic_atom": 0}, {"order": "spins opposed in all of the In1–In1 pairs at 5.22 Å, none at 5.28 Å and half at 13.27 Å", "energy_meV_per_magnetic_atom": 2.6}]}, "ground_state": {"method": "r²SCAN", "program": "dft", "energy_above_hull_meV_per_atom": 19}, "notes_on_the_results": {"notes": ["By their coarse meshes of k-points, the list's energies can be several meV off.", "Spins are parallel out to 5.22 Å, and opposed in all of the In1–In1 pairs at 5.24 Å and in all at 7.40 Å. The spins form alternating (001) layers, 5.2 Å apart. DFT often gives a metal weak moments that the real one lacks, so this one's may not be real.", "This is the lowest state found from seven collinear starts. The list's distances and energies, per magnetic atom, are from rougher runs with fewer k-points, on the structure relaxed from parallel spins. With the two compared states relaxed and with the full k-points, this state lies 18.8 meV per magnetic atom below parallel spins. The order that is lowest in the list ends 2.7 meV per magnetic atom above this one. The list leaves out further states, from +3.2 up. The atoms that count as magnetic here are 1/3 of the In.", "This order ends lower than in the list, after a relaxation that shifts atoms by up to 0.05 Å."]}}